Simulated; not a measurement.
{"subject": "A step of wet etching: the Si–C bond of SiF₃–CH₃, attacked in water by F⁻, with 3 further water molecules", "context": "The cluster is a free molecule that stands for one site of a low-k organosilicate, with no lattice to hold it. The etchant is met in ammonium fluoride and buffered HF. Clusters and etchants are crossed systematically, so this needn't be a workable etch, and one step's rate isn't a film's etch rate.", "cluster_smiles": "F[Si:1](F)(F)[CH3:2]", "etchant_smiles": "[F-:3]", "numbered_atoms": "1 is the centre, 2 leaves it, and 3 or an atom like it attacks. Protons on N, O, S and halogens are free to move, so the names are of the starting forms.", "total_charge": -1, "method": {"search": "A learned potential (OrbMol-v2), with a correction for the solvent that we fitted to DFT, searched at random for the complexes, intermediates and saddles, with protons passing directly or by way of the other molecules. It kept only paths on which the named etchant breaks the named bond, though a water may bind the centre too, and which leave the cluster's other bonds whole. So an attack by another of the molecules, on another bond or on a capping group may be faster. Most of that search ran on a quicker network that we taught to copy the potential, which then refined the lowest. All structures are closed shells, so no path by way of radicals, or of the solid's own electrons and holes, was searched.", "structures_and_vibrations": "B3LYP-D4 in PySCF, in a C-PCM continuum of water with SMD's radii (but at least 2 Å for metals), then converged the lowest candidates, followed each saddle downhill to both its ends by relaxations in short steps, and gave the vibrations, by differences of its forces. Its basis is def2-SVP on H to F, and def2-TZVP on heavier atoms without the main groups' f functions, with diffuse functions on N, chalcogens and halogens. Every structure, vibration and energy here is from DFT or beyond. ", "energies": "Final energies are single points by PySCF, in the def2-TZVPD basis with density fitting, in SMD's continuum of water at 25 °C, with SMD18's radii for Br and I and at least 2 Å for each metal. Elements past Kr have def2's scalar-relativistic core potentials, and there is no other relativity, no spin–orbit coupling and no counterpoise correction. The second continuum is C-PCM, with 1.2 times the van der Waals radii (1.32 Å for H, and at least 2.4 Å for metals) and no surface tensions. The values in a vacuum are on the same structures. There most ions with two or more negative charges don't bind their last electrons, which only the basis holds in. CCSD(T) is a composite estimate of its basis limit in a vacuum, with ωB97M-V's solvation energy added: Hartree–Fock in quadruple zeta, MP2's correlation extrapolated from triple and quadruple zeta (both by PySCF), and Psi4's DLPNO-CCSD(T) less its local MP2 in triple zeta, with its normal cut-offs, but for a tight one on pairs and looser ones on triples. The bases are jun-cc-pV(n+d)Z for H, B to F and Al to Cl, cc-pwCVnZ for the d block, and aug-cc-pwCVnZ less its highest diffuse shell for the heavier p block, with core potentials from Cu on. The d block's outer cores and the heavier p block's d shells are correlated, and other cores are frozen. On 14 small reactions of ours, the local approximation was 0.014 eV (0.6% of their mean size) from canonical CCSD(T) on average, and at most 0.04 eV (3%), and bound every complex a little too weakly.", "charges_and_bond_orders": "Charges, Wiberg's bond orders (both in intrinsic atomic orbitals) and frontier levels are ωB97M-V's in SMD. Atoms are numbered by their lines in that point's own structure, and angles are in degrees.", "free_energies": "A free energy adds to each method's energy the zero-point and thermal terms of a rigid rotor and harmonic oscillator, with Grimme's free-rotor entropy for soft modes, at 1 mol/L. Each state is the lowest arrangement that was found for it, with no symmetry number or entropy of conformers, so values are for one bond. Changes of conformer and of hydrogen bonds, the moves of protons away from an intermediate's centre or within the reactants' and products' complexes, and a metal's uptake of water are all taken to be fast.", "barriers_and_rates": "The barrier is the largest rise in free energy along the path, from the separate reactants, their complex, or any intermediate that is reached before that rise's top. B3LYP-D4, with estimated thermal terms, judges which minima off the path are so reached. But where such a minimum seemed deep enough to raise the barrier, and its way in lay within about 30 kJ/mol of that top, ωB97M-V at 25 °C settles it for all methods. Every method's barrier is along the path that is lowest by ωB97M-V, which needn't be its own lowest. Rates are Eyring's, with no tunnelling or recrossing. The continuum is that of pure water at 25 °C at every temperature, which is a rough stand-in for a hot or concentrated bath, and its own entropy is counted in the energy. Bringing molecules together costs a gas's entropy here, so a barrier from the separate reactants probably grows too fast with temperature, by roughly 15 kJ/mol in 100 K, and these rates give no reliable activation energy."}, "known_errors": "These calculations missed their check against measurements, in every method. On 31 measured rates of molecules in water, ωB97M-V's barriers are 13 kJ/mol (17%) off on average, which is over a hundredfold in rate. It orders 49 of 53 clearly different pairs of molecules' rates rightly, but its differences are about as far off as the measured ones are large. Against 19 etch rates of Si, Ge and their compounds, each taken as one site's barrier, it's 27 kJ/mol (30%) off, and orders only 16 of 21 clear pairs rightly, so it doesn't predict selectivities. Its 22 activation energies are 30 kJ/mol (51%) too low on average. No molecule tested an oxidation, fluoride's attack on Si, or any bond of Si or Ge but Si–O, and nothing tested HfO₂, ZrO₂, a low-k film or any III–V compound but AlN. In our own tests, three new searches in place of the one, with an earlier and less thorough way of following them up, moved 102 barriers by 4 kJ/mol (6%) on average, 13 of them by over 10, and by at most 26. Converging and vibrating the structures again in a triple-zeta basis on every atom moved 21 smaller cases' barriers by 1.2 kJ/mol (1.4%) on average, and by at most 4. The forces leave out the grid's response. Adding it, on a finer grid, moved 34 structures' free energies by 0.3 kJ/mol on average (0.4% of a typical barrier), and by at most 3.", "separate_reactants": {"about": "The zero of every level is the cluster alone at 1 mol/L, and the etchant together with its waters at 1 mol/L, each in the continuum.", "cluster": {"centre": "Si2", "centre's_charge": 2.04, "centre's_neighbours": [{"atoms": "Si2–C1", "group": "CH₃, which leaves", "length_ang": 1.815, "bond_order": 0.85, "charge": -0.97}, {"atoms": "Si2–F3", "group": "F", "length_ang": 1.599, "bond_order": 0.65, "charge": -0.57, "hydrogen_bonds_accepted": 0, "angle_from_the_leaving_atom": 113}, {"atoms": "Si2–F4", "group": "F", "length_ang": 1.599, "bond_order": 0.65, "charge": -0.57, "hydrogen_bonds_accepted": 0, "angle_from_the_leaving_atom": 113}, {"atoms": "Si2–F5", "group": "F", "length_ang": 1.599, "bond_order": 0.65, "charge": -0.57, "hydrogen_bonds_accepted": 0, "angle_from_the_leaving_atom": 113}], "highest_filled_eV": -12.514, "lowest_empty_eV": 0.85}, "etchant_with_its_waters": {"molecules": "F⁻ + 3 H₂O", "highest_filled_eV": -11.043, "imaginary_modes_counted_as_real_per_cm": ["44i"]}}, "mechanism": "associative: the centre takes a new group, and the bond breaks afterwards", "lowest_path_found": [{"point": "saddle 1", "what": "Between the two ends of its descents, Si2–F6 forms and Si2–O9 forms.", "unstable_mode_per_cm": "86i", "that_mode_mostly_changes": ["Si2–F6"], "free_energy_at_25_C_kJ_per_mol": {"ωB97M-V": 89.8, "PBE0-D3(BJ)": 100.4, "r²SCAN-D4": 88.8, "LC-ωPBE-D3(BJ)": 96.8, "CCSD(T)": 98.1, "ωB97M-V in C-PCM": 95.1}, "energy_without_thermal_terms_by_ωB97M-V_kJ_per_mol": 26.6, "centre": "Si2", "centre's_charge": 1.94, "centre's_neighbours": [{"atoms": "Si2–C5", "group": "CH₃, which leaves", "length_ang": 1.851, "bond_order": 0.79, "charge": -0.94}, {"atoms": "Si2–F1", "group": "F", "length_ang": 1.635, "bond_order": 0.59, "charge": -0.6, "hydrogen_bonds_accepted": 0, "angle_from_the_leaving_atom": 108}, {"atoms": "Si2–F3", "group": "F", "length_ang": 1.655, "bond_order": 0.57, "charge": -0.62, "hydrogen_bonds_accepted": 0, "angle_from_the_leaving_atom": 103}, {"atoms": "Si2–F4", "group": "F", "length_ang": 1.637, "bond_order": 0.59, "charge": -0.6, "hydrogen_bonds_accepted": 0, "angle_from_the_leaving_atom": 108}, {"atoms": "Si2–F6", "group": "F", "length_ang": 2.817, "bond_order": 0.08, "charge": -0.72, "hydrogen_bonds_accepted": 2, "angle_from_the_leaving_atom": 177}, {"atoms": "Si2–O9", "group": "OH₂", "length_ang": 2.04, "bond_order": 0.31, "charge": -0.68, "hydrogen_bonds_accepted": 0, "angle_from_the_leaving_atom": 96}]}, {"point": "intermediate 1", "what": "an adduct", "molecules": "SiCH₅OF₄⁻ + 2 H₂O", "free_energy_at_25_C_kJ_per_mol": {"ωB97M-V": 17.9, "PBE0-D3(BJ)": 31.7, "r²SCAN-D4": 18.8, "LC-ωPBE-D3(BJ)": 28.5, "CCSD(T)": 26.1, "ωB97M-V in C-PCM": 11.9}, "energy_without_thermal_terms_by_ωB97M-V_kJ_per_mol": -57.3, "centre": "Si2", "centre's_charge": 1.9, "centre's_neighbours": [{"atoms": "Si2–C5", "group": "CH₃, which leaves", "length_ang": 1.893, "bond_order": 0.73, "charge": -0.93}, {"atoms": "Si2–F1", "group": "F", "length_ang": 1.705, "bond_order": 0.5, "charge": -0.66, "hydrogen_bonds_accepted": 0, "angle_from_the_leaving_atom": 98}, {"atoms": "Si2–F3", "group": "F", "length_ang": 1.707, "bond_order": 0.5, "charge": -0.66, "hydrogen_bonds_accepted": 0, "angle_from_the_leaving_atom": 96}, {"atoms": "Si2–F4", "group": "F", "length_ang": 1.709, "bond_order": 0.5, "charge": -0.66, "hydrogen_bonds_accepted": 0, "angle_from_the_leaving_atom": 98}, {"atoms": "Si2–F6", "group": "F", "length_ang": 1.746, "bond_order": 0.46, "charge": -0.62, "hydrogen_bonds_accepted": 1, "angle_from_the_leaving_atom": 96}, {"atoms": "Si2–O8", "group": "OH₂", "length_ang": 2.063, "bond_order": 0.32, "charge": -0.7, "hydrogen_bonds_accepted": 0, "angle_from_the_leaving_atom": 180}], "imaginary_modes_counted_as_real_per_cm": ["19i"]}, {"point": "saddle 2", "what": "Between the two ends of its descents, Si2–C5 breaks and H14 moves from O7 to C5.", "unstable_mode_per_cm": "1514i", "that_mode_mostly_changes": ["C5–H14", "O7–H14"], "free_energy_at_25_C_kJ_per_mol": {"ωB97M-V": 122.4, "PBE0-D3(BJ)": 125.4, "r²SCAN-D4": 107.9, "LC-ωPBE-D3(BJ)": 128.9, "CCSD(T)": 133.6, "ωB97M-V in C-PCM": 116.2}, "energy_without_thermal_terms_by_ωB97M-V_kJ_per_mol": 55.7, "centre": "Si2", "centre's_charge": 1.97, "centre's_neighbours": [{"atoms": "Si2–C5", "group": "CH₃, which leaves", "length_ang": 2.161, "bond_order": 0.36, "charge": -0.91}, {"atoms": "Si2–F1", "group": "F", "length_ang": 1.697, "bond_order": 0.52, "charge": -0.6, "hydrogen_bonds_accepted": 1, "angle_from_the_leaving_atom": 175}, {"atoms": "Si2–F3", "group": "F", "length_ang": 1.688, "bond_order": 0.52, "charge": -0.65, "hydrogen_bonds_accepted": 0, "angle_from_the_leaving_atom": 90}, {"atoms": "Si2–F4", "group": "F", "length_ang": 1.676, "bond_order": 0.54, "charge": -0.63, "hydrogen_bonds_accepted": 0, "angle_from_the_leaving_atom": 90}, {"atoms": "Si2–F6", "group": "F", "length_ang": 1.695, "bond_order": 0.51, "charge": -0.65, "hydrogen_bonds_accepted": 0, "angle_from_the_leaving_atom": 89}, {"atoms": "Si2–O7", "group": "OH₂", "length_ang": 1.832, "bond_order": 0.44, "charge": -0.84, "hydrogen_bonds_accepted": 0, "angle_from_the_leaving_atom": 80}], "other_changing_bonds": [{"atoms": "C5–H14", "length_ang": 1.408, "bond_order": 0.37}, {"atoms": "O7–H14", "length_ang": 1.236, "bond_order": 0.39}]}, {"point": "the products' complex", "molecules": "SiHOF₄⁻ + CH₄ + 2 H₂O", "free_energy_at_25_C_kJ_per_mol": {"ωB97M-V": -103.7, "PBE0-D3(BJ)": -91.5, "r²SCAN-D4": -106.8, "LC-ωPBE-D3(BJ)": -93.5, "CCSD(T)": -104.8, "ωB97M-V in C-PCM": -110.9}, "energy_without_thermal_terms_by_ωB97M-V_kJ_per_mol": -167.4, "centre": "Si2", "centre's_charge": 2.04, "centre's_neighbours": [{"atoms": "Si2–C5", "group": "CH₄, which leaves", "length_ang": 4.088, "bond_order": 0, "charge": -0.67}, {"atoms": "Si2–F1", "group": "F", "length_ang": 1.69, "bond_order": 0.52, "charge": -0.65, "hydrogen_bonds_accepted": 0}, {"atoms": "Si2–F3", "group": "F", "length_ang": 1.641, "bond_order": 0.59, "charge": -0.61, "hydrogen_bonds_accepted": 0}, {"atoms": "Si2–F4", "group": "F", "length_ang": 1.64, "bond_order": 0.58, "charge": -0.61, "hydrogen_bonds_accepted": 0}, {"atoms": "Si2–F6", "group": "F", "length_ang": 1.725, "bond_order": 0.48, "charge": -0.63, "hydrogen_bonds_accepted": 1}, {"atoms": "Si2–O7", "group": "OH", "length_ang": 1.645, "bond_order": 0.75, "charge": -0.94, "hydrogen_bonds_accepted": 0}], "imaginary_modes_counted_as_real_per_cm": ["27i"]}], "barrier": {"at_25_C_kJ_per_mol": {"ωB97M-V": 126.2, "PBE0-D3(BJ)": 125.4, "r²SCAN-D4": 111.0, "LC-ωPBE-D3(BJ)": 128.9, "CCSD(T)": 135.1, "ωB97M-V in C-PCM": 124.0}, "range_over_the_methods_kJ_per_mol": 24.1, "that_range_as_percent_of_ωB97M-V's_barrier": 19, "by_ωB97M-V_it_runs": "from intermediate 2, a side well that is reached more easily than that top, to saddle 2", "its_parts_by_ωB97M-V_kJ_per_mol": {"energy_in_a_vacuum": 143.3, "the_continuum": -16.6, "zero_point_energy": -7.8, "thermal_enthalpy": -5.4, "minus_T_times_entropy": 12.8}, "the_same_rise_by_the_structures'_B3LYP-D4_kJ_per_mol": 140.1}, "rates": [{"celsius": 25, "barrier_by_ωB97M-V_kJ_per_mol": 126.2, "log10_of_the_rate_per_second_with_1_mol_per_L_of_etchant": {"ωB97M-V": -9.3, "PBE0-D3(BJ)": -9.2, "r²SCAN-D4": -6.7, "LC-ωPBE-D3(BJ)": -9.8, "CCSD(T)": -10.9, "ωB97M-V in C-PCM": -8.9}, "log10_of_the_dilute_rate_constant_from_the_separate_reactants_by_ωB97M-V_L_per_mol_s": -8.7}, {"celsius": 80, "barrier_by_ωB97M-V_kJ_per_mol": 134.3, "log10_of_the_rate_per_second_with_1_mol_per_L_of_etchant": {"ωB97M-V": -7.0, "PBE0-D3(BJ)": -7.4, "r²SCAN-D4": -4.8, "LC-ωPBE-D3(BJ)": -8.0, "CCSD(T)": -8.7, "ωB97M-V in C-PCM": -6.1}}], "no_reactants'_complex": "By ωB97M-V at 25 °C, the lowest that was found lies above both the separate reactants and a saddle or held point that leads on from it, so it's left out, and the path starts from the separate reactants.", "another_path": {"mechanism": "associative: the centre takes a new group, and the bond breaks afterwards", "points": [{"point": "held point 1", "what": "No lower saddle was found for this part, in which Si2–F6 forms. In its place this is the structure relaxed with Si2–F6 held apart, from which DFT falls to the bonded side when it's let go.", "force_left_on_that_bond_eV_per_ang": 0.02, "free_energy_at_25_C_kJ_per_mol": {"ωB97M-V": 30.6, "PBE0-D3(BJ)": 32.8, "r²SCAN-D4": 27.5, "LC-ωPBE-D3(BJ)": 33.0, "CCSD(T)": 32.3, "ωB97M-V in C-PCM": 39.2}, "energy_without_thermal_terms_by_ωB97M-V_kJ_per_mol": -22.5, "centre": "Si2", "centre's_charge": 2.02, "centre's_neighbours": [{"atoms": "Si2–C5", "group": "CH₃, which leaves", "length_ang": 1.815, "bond_order": 0.85, "charge": -0.96}, {"atoms": "Si2–F1", "group": "F", "length_ang": 1.598, "bond_order": 0.65, "charge": -0.57, "hydrogen_bonds_accepted": 0, "angle_from_the_leaving_atom": 115}, {"atoms": "Si2–F3", "group": "F", "length_ang": 1.605, "bond_order": 0.65, "charge": -0.58, "hydrogen_bonds_accepted": 0, "angle_from_the_leaving_atom": 111}, {"atoms": "Si2–F4", "group": "F", "length_ang": 1.598, "bond_order": 0.65, "charge": -0.57, "hydrogen_bonds_accepted": 0, "angle_from_the_leaving_atom": 115}, {"atoms": "Si2–F6", "group": "F", "length_ang": 3.279, "bond_order": 0, "charge": -0.69, "hydrogen_bonds_accepted": 3, "angle_from_the_leaving_atom": 77}]}, {"point": "intermediate 2", "what": "an adduct", "molecules": "SiCH₃F₄⁻ + 3 H₂O", "free_energy_at_25_C_kJ_per_mol": {"ωB97M-V": -3.8, "PBE0-D3(BJ)": 4.5, "r²SCAN-D4": -3.1, "LC-ωPBE-D3(BJ)": 4.3, "CCSD(T)": -1.5, "ωB97M-V in C-PCM": -7.8}, "energy_without_thermal_terms_by_ωB97M-V_kJ_per_mol": -71.0, "centre": "Si2", "centre's_charge": 1.94, "centre's_neighbours": [{"atoms": "Si2–C5", "group": "CH₃, which leaves", "length_ang": 1.857, "bond_order": 0.79, "charge": -0.94}, {"atoms": "Si2–F1", "group": "F", "length_ang": 1.647, "bond_order": 0.6, "charge": -0.6, "hydrogen_bonds_accepted": 0, "angle_from_the_leaving_atom": 121}, {"atoms": "Si2–F3", "group": "F", "length_ang": 1.646, "bond_order": 0.6, "charge": -0.6, "hydrogen_bonds_accepted": 0, "angle_from_the_leaving_atom": 121}, {"atoms": "Si2–F4", "group": "F", "length_ang": 1.743, "bond_order": 0.47, "charge": -0.63, "hydrogen_bonds_accepted": 1, "angle_from_the_leaving_atom": 93}, {"atoms": "Si2–F6", "group": "F", "length_ang": 1.729, "bond_order": 0.49, "charge": -0.63, "hydrogen_bonds_accepted": 1, "angle_from_the_leaving_atom": 96}]}, {"point": "saddle 3", "what": "Between the two ends of its descents, Si2–O7 forms, Si2–C5 breaks and H14 moves from O7 to C5.", "unstable_mode_per_cm": "1466i", "that_mode_mostly_changes": ["C5–H14", "O7–H14"], "free_energy_at_25_C_kJ_per_mol": {"ωB97M-V": 124.1, "PBE0-D3(BJ)": 126.8, "r²SCAN-D4": 110.4, "LC-ωPBE-D3(BJ)": 129.6, "CCSD(T)": 134.3, "ωB97M-V in C-PCM": 119.7}, "energy_without_thermal_terms_by_ωB97M-V_kJ_per_mol": 59.9, "centre": "Si2", "centre's_charge": 1.97, "centre's_neighbours": [{"atoms": "Si2–C5", "group": "CH₃, which leaves", "length_ang": 2.126, "bond_order": 0.4, "charge": -0.91}, {"atoms": "Si2–F1", "group": "F", "length_ang": 1.691, "bond_order": 0.52, "charge": -0.65, "hydrogen_bonds_accepted": 0, "angle_from_the_leaving_atom": 89}, {"atoms": "Si2–F3", "group": "F", "length_ang": 1.667, "bond_order": 0.55, "charge": -0.63, "hydrogen_bonds_accepted": 0, "angle_from_the_leaving_atom": 91}, {"atoms": "Si2–F4", "group": "F", "length_ang": 1.683, "bond_order": 0.52, "charge": -0.65, "hydrogen_bonds_accepted": 0, "angle_from_the_leaving_atom": 89}, {"atoms": "Si2–F6", "group": "F", "length_ang": 1.689, "bond_order": 0.53, "charge": -0.6, "hydrogen_bonds_accepted": 1, "angle_from_the_leaving_atom": 174}, {"atoms": "Si2–O7", "group": "OH₂", "length_ang": 1.894, "bond_order": 0.38, "charge": -0.78, "hydrogen_bonds_accepted": 1, "angle_from_the_leaving_atom": 80}], "other_changing_bonds": [{"atoms": "C5–H14", "length_ang": 1.412, "bond_order": 0.36}, {"atoms": "O7–H14", "length_ang": 1.231, "bond_order": 0.39}]}, "the products' complex"], "barrier_at_25_C_kJ_per_mol": {"ωB97M-V": 127.9, "PBE0-D3(BJ)": 126.8, "r²SCAN-D4": 113.5, "LC-ωPBE-D3(BJ)": 129.6, "CCSD(T)": 135.8, "ωB97M-V in C-PCM": 127.5}}, "other_minima": [{"point": "intermediate 3", "what": "an adduct", "molecules": "SiCH₄OF₃⁻ + HF + 2 H₂O", "free_energy_at_25_C_kJ_per_mol": {"ωB97M-V": 22.0, "PBE0-D3(BJ)": 23.0, "r²SCAN-D4": 20.0, "LC-ωPBE-D3(BJ)": 24.3, "CCSD(T)": 27.0, "ωB97M-V in C-PCM": 11.1}, "energy_without_thermal_terms_by_ωB97M-V_kJ_per_mol": -47.8, "centre": "Si2", "centre's_charge": 1.91, "centre's_neighbours": [{"atoms": "Si2–C5", "group": "CH₃, which leaves", "length_ang": 1.866, "bond_order": 0.77, "charge": -0.94}, {"atoms": "Si2–F1", "group": "F", "length_ang": 1.729, "bond_order": 0.49, "charge": -0.67, "hydrogen_bonds_accepted": 0, "angle_from_the_leaving_atom": 95}, {"atoms": "Si2–F3", "group": "F", "length_ang": 1.755, "bond_order": 0.44, "charge": -0.64, "hydrogen_bonds_accepted": 1, "angle_from_the_leaving_atom": 92}, {"atoms": "Si2–F4", "group": "F", "length_ang": 1.653, "bond_order": 0.59, "charge": -0.61, "hydrogen_bonds_accepted": 0, "angle_from_the_leaving_atom": 119}, {"atoms": "Si2–O7", "group": "OH", "length_ang": 1.691, "bond_order": 0.68, "charge": -0.88, "hydrogen_bonds_accepted": 1, "angle_from_the_leaving_atom": 123}]}], "net_reaction": {"about": "That bond's reaction with the neutral reagent, between separate molecules in the continuum with no explicit water, each at 1 mol/L but for water, which is pure. Against eight measured equilibria, ωB97M-V's net reactions are 28 kJ/mol (109%) too favourable for the four in which HF replaces a borate's OH, and 6 (47%) off on average for the rest. Against the NBS tables (Wagman et al., J. Phys. Chem. Ref. Data 11, Suppl. 2, 1982), ωB97M-V in SMD hydrates a lone HF 14 kJ/mol (43%) too weakly, and a water 4 kJ/mol (16%) too strongly, which by itself makes the side with HF too high.", "smiles": "C[Si](F)(F)F + F >> C + F[Si](F)(F)F", "free_energy_at_25_C_kJ_per_mol": {"ωB97M-V": -93.1, "PBE0-D3(BJ)": -87.0, "r²SCAN-D4": -101.4, "LC-ωPBE-D3(BJ)": -85.7, "CCSD(T)": -99.3, "ωB97M-V in C-PCM": -100.1}, "energy_without_thermal_terms_by_ωB97M-V_kJ_per_mol": -92.0}, "other_saddles_or_held_points": {"about": "These are the structures' own B3LYP-D4 energies, with no thermal terms, above the separate reactants. None is on the paths above.", "list": [{"between": ["the reactants' complex", "intermediate 3"], "is_a_saddle": false, "energy_kJ_per_mol": 7.8, "changing_bonds_ang": ["Si–O 3.37"]}, {"between": ["the products' complex", "intermediate 3"], "is_a_saddle": true, "energy_kJ_per_mol": 91.2, "changing_bonds_ang": ["Si–C 2.10", "Si–F 2.88", "C–H 1.26", "F–H 1.33"]}]}, "starts_in_the_search": 8220, "series": ["Si–CH₃, with OH or F on the centre, in which what changes is the number of F groups on the centre", "SiF₃ bound to an organic group, in which what changes is the group that leaves", "SiF₃ bound to a bridging C, in which what changes is the group that leaves", "SiF₃–CH₃ with each etchant"], "structures_ang": {"the separate cluster": ["C -0.373 -0.771 -0.523", "Si 0.302 0.623 0.422", "F 0.434 0.323 1.987", "F 1.766 1.061 -0.048", "F -0.587 1.948 0.321", "H 0.281 -1.651 -0.417", "H -0.444 -0.506 -1.590", "H -1.378 -1.027 -0.152"], "saddle 1": ["F -0.719 1.299 -0.908", "Si -0.813 0.371 0.435", "F -0.374 1.609 1.442", "F 0.058 -0.740 1.264", "C -2.600 0.125 0.849", "F 1.895 0.644 -0.289", "O 2.904 -0.004 1.957", "O 1.965 0.016 -2.754", "O -0.701 -1.096 -0.978", "H -2.705 -0.096 1.923", "H -3.162 1.050 0.641", "H -3.065 -0.694 0.282", "H 2.168 -0.435 2.415", "H 2.509 0.248 1.065", "H 2.776 0.409 -3.105", "H 1.953 0.271 -1.778", "H -0.857 -2.007 -0.676", "H -1.230 -0.971 -1.784"], "intermediate 1": ["F 0.278 1.197 -0.655", "Si 0.300 0.709 0.978", "F -0.305 2.235 1.448", "F -0.131 0.070 2.504", "C 2.115 1.092 1.352", "F 0.552 -0.930 0.432", "O -2.210 -0.729 -1.839", "O -1.683 0.298 0.581", "O 0.320 -1.733 -2.113", "H 2.778 0.234 1.151", "H 2.254 1.372 2.410", "H 2.478 1.937 0.743", "H 0.495 -1.468 -1.180", "H -2.369 -0.039 -2.501", "H -2.032 -0.351 1.213", "H -1.877 -0.069 -0.330", "H 0.369 -2.700 -2.116", "H -1.334 -1.124 -2.077"], "saddle 2": ["F 0.929 1.400 0.972", "Si -0.104 1.158 -0.353", "F -1.211 2.266 0.275", "F 0.592 2.347 -1.307", "C -1.494 0.689 -1.940", "F 0.960 -0.005 -0.978", "O -1.075 -0.169 0.454", "O 0.360 -2.437 1.039", "O 2.214 -0.719 2.134", "H -2.277 -0.090 -2.050", "H -2.012 1.648 -2.075", "H -0.792 0.509 -2.765", "H 1.083 -1.926 1.481", "H -1.460 0.010 -0.707", "H 3.108 -0.798 1.769", "H -0.596 -1.028 0.584", "H -0.064 -2.941 1.750", "H 1.838 0.084 1.716"], "the products' complex": ["F -0.833 3.360 0.688", "Si 0.294 2.102 0.743", "F 1.252 3.014 1.714", "F 0.540 2.265 -0.871", "C -1.026 -0.599 -2.028", "F 1.527 0.895 0.754", "O -0.835 1.080 1.364", "O -0.354 -1.589 1.894", "O 1.739 -1.734 0.090", "H 0.054 -0.590 -2.236", "H -1.188 -0.743 -0.951", "H -1.502 -1.417 -2.587", "H 0.341 -1.814 1.231", "H -1.464 0.362 -2.337", "H 1.739 -0.759 0.191", "H -0.580 0.144 1.542", "H -1.137 -2.089 1.618", "H 1.433 -1.888 -0.817"], "held point 1": ["F 0.115 0.372 -2.052", "Si 1.117 -0.548 -1.211", "F 2.106 -1.157 -2.318", "F 2.045 0.442 -0.368", "C 0.321 -1.860 -0.243", "F -0.753 1.126 0.900", "O 0.729 0.151 2.784", "O -2.818 -0.027 -0.148", "O -0.015 3.248 -0.381", "H -0.272 -2.505 -0.911", "H -0.339 -1.426 0.520", "H 1.091 -2.475 0.250", "H 1.059 -0.696 2.452", "H 0.162 0.509 2.043", "H 0.274 2.940 -1.253", "H -2.008 0.398 0.255", "H -2.522 -0.908 -0.419", "H -0.290 2.416 0.100"], "intermediate 2": ["F -0.497 1.062 0.995", "Si 0.868 0.160 0.808", "F 0.863 -1.012 -0.349", "F 1.346 1.283 -0.436", "C 2.389 0.485 1.822", "F 0.180 -0.993 1.896", "O -0.546 1.288 -2.411", "O -2.205 -2.014 0.769", "O -2.297 -0.755 -1.740", "H 3.288 0.275 1.219", "H 2.432 -0.117 2.740", "H 2.433 1.552 2.097", "H -1.002 2.143 -2.386", "H 0.163 1.360 -1.736", "H -2.200 -1.559 -0.103", "H -1.390 -1.708 1.209", "H -1.662 -0.031 -1.962", "H -2.163 -1.419 -2.433"], "saddle 3": ["F -0.870 -2.247 0.324", "Si 0.102 -0.942 0.782", "F 0.659 -1.737 2.137", "F 0.990 0.446 1.125", "C -1.530 -0.137 1.881", "F 1.326 -1.492 -0.243", "O -0.749 0.080 -0.567", "O 2.722 0.179 -2.007", "O 0.664 2.099 -1.824", "H -2.368 0.533 1.594", "H -1.009 0.392 2.689", "H -2.010 -1.050 2.257", "H 2.307 -0.456 -1.392", "H -1.345 0.140 0.509", "H 0.216 2.308 -2.657", "H -1.269 -0.461 -1.186", "H 2.074 0.915 -2.036", "H 0.090 1.429 -1.386"], "intermediate 3": ["F -0.684 -0.286 3.089", "Si -0.251 -0.856 1.514", "F 0.376 -1.464 -0.007", "F 0.391 -2.204 2.225", "C -2.002 -0.911 0.873", "F 3.067 2.508 -1.700", "O 0.755 0.485 1.300", "O -0.120 -0.388 -2.426", "O 0.833 1.803 -1.075", "H -2.081 -0.309 -0.047", "H -2.269 -1.945 0.597", "H -2.742 -0.541 1.597", "H 0.498 -0.763 -3.072", "H 0.833 1.358 -0.188", "H 0.501 1.101 -1.689", "H 0.041 -0.891 -1.596", "H 0.718 1.107 2.042", "H 2.137 2.198 -1.437"]}, "run_times": ["search by a learned potential (OrbMol-v2) plus a model of solvation, 2 runs (10 to 18 atoms): 170 to 1,203 s each on 16 vCPUs (AMD EPYC, Intel Xeon).", "convergence of saddles, with the descents to their ends, by B3LYP-D4 in C-PCM water, in PySCF, 6 runs (18 atoms): 357 to 775 s each on 8 vCPUs (AMD EPYC).", "relaxation of the lowest candidates by B3LYP-D4 in C-PCM water, in PySCF, 5 runs (18 atoms): 135 to 365 s each on 8 vCPUs (AMD EPYC).", "vibrations by B3LYP-D4 in C-PCM water, in PySCF, 9 runs (18 atoms): 210 to 371 s each on 16 vCPUs (AMD EPYC).", "search by a learned potential (OrbMol-v2) plus a model of solvation, 4 runs (2 to 8 atoms): 11 to 22 s each on 4 vCPUs (AMD EPYC, Intel Xeon).", "relaxation of the lowest candidates by B3LYP-D4 in C-PCM water, in PySCF, 5 runs (2 to 10 atoms): 12 to 149 s each on 4 vCPUs (AMD EPYC, Intel Xeon).", "vibrations by B3LYP-D4 in C-PCM water, in PySCF, 5 runs (2 to 10 atoms): 7 to 75 s each on 4 vCPUs (AMD EPYC, Intel Xeon).", "def2-TZVPD single points in PySCF, in four functionals in SMD water, and in ωB97M-V also in C-PCM and a vacuum, 14 runs (2 to 18 atoms): 11 to 397 s each on 4 vCPUs (AMD EPYC, Intel Xeon)."]}